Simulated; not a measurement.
{"formula": "NaClO2", "space_group": "C2/c", "property": "relaxed structure and formation energy", "method": {"name": "r²SCAN", "program": "dft", "known_error": "On oxides and halides in our tests, it missed measured formation enthalpies by 0.07 eV per atom and volumes by 1% on average. Its competing phases and elements may have used any of our builds. Put on one zero, their energies agreed within 0.13 meV per atom in nine of ten, but about one magnetic run in fifty ended in another state."}, "notes": ["A learned potential took the relaxation's first steps, and DFT finished it. No distortion of lower symmetry was looked for, except any that an order of spins or orbitals brings, so the crystal may be unstable against one.", "The hull is built from a list of measured and predicted phases of these elements, in the same method. Most of those were relaxed by a learned potential and then loosely by DFT, which in a few left the potential's cell as it was.", "The formation energy is relative to bcc Na, Cl₂ molecules and O₂ molecules.", "Our list of phases has no other structure of this formula, so none was compared.", "The gap in r²SCAN is typically 20 to 30% too narrow, by our tests."], "structure": {"cell": {"a": 6.517, "b": 6.386, "c": 6.43, "beta": 118.31}, "sites": [["Na", "4e", 0, 0.1294, 0.25], ["Cl", "4e", 0, 0.649, 0.25], ["O", "8f", 0.136, 0.2069, 0.6583]], "relaxed_in": "r²SCAN", "before_relaxation": {"source": "a calculated one from the Materials Project", "space_group": "C2/c", "cell": {"a": 6.635, "b": 6.59, "c": 6.538, "beta": 116.48}, "sites": [["Na", "4e", 0, 0.1329, 0.25], ["Cl", "4e", 0, 0.6555, 0.25], ["O", "8f", 0.1357, 0.2051, 0.6564]]}}, "values": {"formation_energy_eV_per_atom": -0.725, "energy_above_hull_meV_per_atom": 339, "cohesive_energy_eV_per_atom": 2.74, "band_gap_eV": 2.95, "gap_is_direct": true, "least_direct_gap_eV": 2.95, "density_g_per_cm3": 2.55, "volume_Å3_per_atom": 14.72, "magnetic_order": "none", "dimensions_of_bonding": 3, "is_polar": false, "nearest_neighbours_Å": {"Cl–O": 1.57, "Na–O": 2.39}, "neighbours": {"Na": "6 O (2 at 2.39, 2 at 2.40 and 2 at 2.50 Å) [distorted NaO₆ trigonal prism]", "Cl": "2 O at 1.57 Å (108° apart)", "O": "1 Cl at 1.57 Å and 3 Na (1 at 2.39, 1 at 2.40 and 1 at 2.50 Å)"}, "shortest_distances_of_other_pairs_Å": {"Na–Na": 3.61}, "lowest_mixture_of_other_formulas": [{"formula": "O2", "space_group": "C2/m", "share_of_atoms": 0.5, "formation_energy_eV_per_atom": -0.028, "structure_is_from": "the Materials Project"}, {"formula": "NaCl", "space_group": "Fm-3m", "share_of_atoms": 0.5, "formation_energy_eV_per_atom": -2.098, "structure_is_from": "the Materials Project"}], "energy_above_that_mixture_meV_per_atom": 339}, "measured": ["Measured: density 2.468 g/cm³.", "Measured: density 2.5 g/cm³.", "Measured: formation enthalpy -72.65 kcal/mol (298 K).", "Measured: formation enthalpy -307.02 kJ/mol (298 K).", "Measured: formation enthalpy -307 kJ/mol (298.15 K)."], "notes_on_the_results": {"notes": ["Through its 6 O, Na shares edges with 4 Na, and corners with 4 Na (Na–O–Na 138°). That count leaves out Cl.", "The relaxed crystal is itself among the listed phases, one from the Materials Project, and the Materials Project or the COD lists a sample in its space group.", "No moments survive from a start with parallel spins.", "The band gap is direct, at the zone-boundary point k = (0, 1, 0). Here k is in the reciprocal axes of the conventional cell."]}, "run_times": {"relaxation_and_ground_state": ["r²SCAN single point, 2 runs (8 atoms): 9 s (72 k-points, spin-polarised) and 11 s (360 k-points) on 4 vCPUs (AMD EPYC).", "r²SCAN relaxation (8 atoms, 72 k-points, 7 steps): 12 s on 4 vCPUs (AMD EPYC).", "r²SCAN single point with band energies, 3 runs (8 atoms, 72 k-points): from 5 s (bands at 17 k-points) to 11 s (bands at 168 k-points) on 4 vCPUs (AMD EPYC), summing to 23 s.", "Together these used 3.7 vCPU-minutes."]}}